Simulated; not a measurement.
{"formula": "Ag4CuSn3Se8", "space_group": "C2/m", "property": "Mössbauer parameters", "of": {"nucleus": "119Sn"}, "method": {"name": "r²SCAN", "program": "dft", "known_error": "In our tests its isomer shifts missed 27 measured ones by 0.12 mm/s on average, and its splittings were typically a quarter off, and too large for tin(II)."}, "notes": ["The parameters are for atoms at rest. Velocities are for the γ ray of 23.87 keV. The splitting has the sign of eQVzz, for the excited level's tabulated quadrupole moment Q of −132 mb (Stone, IAEA, INDC(NDS)-0833, 2021). A site's number counts its element's sites in the structure's order.", "The hyperfine field rests on the calculated magnetic order, leaves out its orbital and dipolar parts, and isn't given as a value. At Sb in Pd₂MnSb it was 15% too large (Phys. Rev. C 13, OSTI 7362589).", "The isomer shift is against CaSnO₃ or SnO₂, from the density at the nucleus by a straight line that is fitted to the measured shifts of 27 sites. How well it ranks similar crystals hasn't been tested.", "Spin–orbit coupling is left out, which can move the gradients at and beside Sn. In our tests it moved some heavy elements' by next to nothing, and Bi's in Bi₂Se₃ by over half.", "The gradients are those of the magnetic state, whose order, uneven filling of the orbitals or slight distortion can give a site a gradient or an asymmetry that the structure's symmetry forbids.", "Where the asymmetry is near 1, the signs and Vzz's axis say little."], "caution": "The crystal's structure or ground state is in some doubt; see the notes after the results.", "structure": {"cell": {"a": 13.831, "b": 7.829, "c": 7.994, "beta": 124.83}, "sites": [["Ag", "2a", 0, 0, 0], ["Ag", "2b", 0, 0.5, 0], ["Ag", "4e", 0.25, 0.25, 0], ["Cu", "2c", 0, 0, 0.5], ["Sn", "2d", 0, 0.5, 0.5], ["Sn", "4f", 0.25, 0.25, 0.5], ["Se", "4i", 0.2495, 0, 0.2462], ["Se", "4i", 0.2734, 0, 0.7722], ["Se", "8j", -0.0006, 0.222, 0.7231]], "relaxed_in": "r²SCAN", "starting_structure": "a calculated one from the Alexandria database"}, "values": {"sites": {"Sn1": {"isomer_shift_mm_per_s": 2.54, "quadrupole_splitting_mm_per_s": 0.3, "Vzz_1e21_V_per_m2": 3.13, "asymmetry": 0.99, "contact_hyperfine_field_T": null}, "Sn2": {"isomer_shift_mm_per_s": 2.54, "quadrupole_splitting_mm_per_s": 0.17, "Vzz_1e21_V_per_m2": -2.06, "asymmetry": 0.16, "Vzz_axis": "towards a neighbouring Se", "contact_hyperfine_field_T": null}}, "mean_isomer_shift_mm_per_s": 2.54}, "ground_state": {"method": "r²SCAN", "program": "dft", "energy_above_hull_meV_per_atom": 35, "magnetic_order": "antiferromagnetic"}, "notes_on_the_results": {"notes": ["At Sn1 the asymmetry is so near 1 that the quadrupole splitting and Vzz have no sign.", "At Sn1 the calculation gives a contact hyperfine field of size 0.2 T.", "At Sn2 the calculation gives a contact hyperfine field of size 1.0 T.", "By Löwdin's projections, Sn1's valence shell holds 1.57 s and 1.93 p electrons, of which the p orbital along the axis of Vzz holds 0.65 electrons, and the two across it 0.64 each on average; Sn2's valence shell holds 1.57 s and 1.92 p electrons, of which the p orbital along the axis of Vzz holds 0.65 electrons, and the two across it 0.64 each on average. These counts move charge from anions to cations, so they compare only between sites with like neighbours, and to about 0.03 electron. In our tests an imbalance of under 0.2 electron followed the gradient poorly. In a few test crystals an s electron was worth about +3.6 mm/s of shift, and a p electron −0.4.", "The remaining notes are on the crystal's structure and ground state.", "DFT often gives a metal weak moments that the real one lacks, so this one's may not be real."]}, "run_times": {"this_property": ["r²SCAN single point with electric field gradients, 2 runs (32 atoms, spin-polarised): 2.9 min (81 k-points) and 12 min (160 k-points) on 16 vCPUs (Intel Xeon).", "r²SCAN single point (32 atoms, 288 k-points, spin-polarised): 24 min on 16 vCPUs (Intel Xeon).", "Together these used 10 vCPU-hours."]}}